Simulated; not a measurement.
{"formula": "Cu2CdSiSe4", "space_group": "Pmn2_1", "property": "band gap", "method": {"name": "HSE06, without phonons or spin–orbit coupling, but for the values that name the coupling", "program": "dft", "known_error": "In our tests on 80 compounds of Cu or Ag, HSE06 missed the measured gap by 0.35 eV on average, and was usually too narrow."}, "values": {"band_gap_eV": 1.57, "gap_type": "direct", "valence_top_at": "Γ", "conduction_bottom_at": "Γ", "least_direct_gap_eV": 1.57, "band_gap_with_spin_orbit_eV": 1.55}, "structure": {"cell": {"a": 8.015, "b": 6.81, "c": 6.569}, "sites": [["Cu", "4b", 0.2522, 0.1757, 0], ["Cd", "2a", 0, 0.6513, 0.0053], ["Si", "2a", 0, 0.3217, 0.5074], ["Se", "2a", 0, 0.2924, 0.1577], ["Se", "2a", 0, 0.6473, 0.6004], ["Se", "4b", 0.2277, 0.1571, 0.635]], "relaxed_in": "r²SCAN", "starting_structure": "a calculated one from the Materials Project"}, "ground_state": {"method": "r²SCAN", "program": "dft", "energy_above_hull_meV_per_atom": 0, "band_gap_eV": 0.8, "magnetic_order": "none"}, "notes_on_the_results": {"notes": ["The gap with spin–orbit coupling is HSE06's, less the 0.02 eV that the coupling takes from the gap in r²SCAN on this structure."]}, "run_times": {"this_property": ["HSE06 single point with band energies (16 atoms, 54 k-points, bands at 1 k-point): 5.4 min on 16 vCPUs (AMD EPYC).", "r²SCAN+SOC single point with band energies (16 atoms, 48 k-points, with a search for the band edges): 7.7 min on 16 vCPUs (AMD EPYC).", "Together these used 3.5 vCPU-hours.", "Of these, the runs added for a study of the band edges with spin–orbit coupling used 2.0 vCPU-hours."]}}